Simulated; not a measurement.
{"formula": "NdMn2Si2", "space_group": "I4/mmm", "property": "core-level binding energy in X-ray photoemission", "of": {"line": "Mn 2p3/2"}, "method": {"name": "HSE06 without the valence electrons' spin–orbit coupling, with a core electron lifted to the Fermi level on one atom in a supercell of 40 atoms, and the valence electrons relaxed (ΔSCF)", "program": "our DFT code", "known_error": "In our tests without moments, this calculation in HSE06 put 15 measured lines of elements past Ti too low by 0.4 to 2.8 eV, so only differences between one element's crystals should be set against measurements."}, "notes": ["The spins were started in the crystal's antiferromagnetic order. The calculated moment on Mn, if it is real, would split the line into a multiplet. The hole's spin is lined up with it in the cheaper way, and only that one energy is given. Whether the hole leaves its atom in the same spin state isn't checked.", "The energies are the calculation's own, with no measured line to set their scale. In the supercell, our DFT code's search for a lower state of the electrons was off. Satellites, vibrations and surfaces are left out.", "The remaining notes are on the crystal's structure and ground state.", "Nd is calculated as trivalent, with its 4f electrons held in the core, so their moment and levels are left out. Its PAW file is pslibrary's, regenerated with an added f projector that was set by agreement with VASP.", "r²SCAN can give a metal moments that are too large, or that the real one lacks, and can choose the wrong order.", "r²SCAN's large moments on Mn made several metals' volumes over 5% too large in our tests."], "values": {"binding_energy_from_the_fermi_level_eV": 637.7, "counted_from": "the Fermi level"}, "structure": {"cell": {"a": 4.123, "c": 10.457}, "sites": [["Nd", "2a", 0, 0, 0], ["Mn", "4d", 0, 0.5, 0.25], ["Si", "4e", 0, 0, 0.3826]], "relaxed_in": "r²SCAN", "starting_structure": "a measured one from the Crystallography Open Database"}, "ground_state": {"method": "r²SCAN", "program": "our DFT code", "energy_above_hull_meV_per_atom": 0, "magnetic_order_without_4f_moments": "antiferromagnetic"}, "notes_on_the_results": {"notes": ["The same calculation in plain r²SCAN gives 641.43 eV. Part of that difference is the core's own, and alike in all of the element's crystals."]}, "run_times": {"this_property": ["Our DFT code, HSE06 single point (5 atoms, 256 k-points, spin-polarised): 1.7 min on 16 vCPUs (AMD EPYC).", "Our DFT code, HSE06 ΔSCF core-level binding energy from a ground state and a core-hole run (40 atoms, 32 k-points, spin-polarised): 38 min on 32 vCPUs (Intel Xeon).", "Our DFT code, r²SCAN single point (5 atoms, 256 k-points, spin-polarised): 16 s on 4 vCPUs (Intel Xeon).", "Our DFT code, r²SCAN ΔSCF core-level binding energy from a ground state and a core-hole run (40 atoms, 32 k-points, spin-polarised): 3.1 min on 16 vCPUs (AMD EPYC).", "Together these used 22 vCPU-hours."]}}